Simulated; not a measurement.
{"formula": "Co3Ga", "space_group": "Immm", "property": "plasma frequency and Fermi velocity", "method": {"name": "r²SCAN", "program": "The DFT code and BoltzTraP2 26.3.1", "known_error": "In our tests on 28 metals, its plasma frequencies missed the measured ones by 13% in the median and were mostly too high, most of all in the magnets Fe and FeSn, at 1.7 and 2.6 times the measured."}, "notes": ["BoltzTraP2 interpolated the bands from 1737 irreducible k-points. The sums over the Fermi surface are at 300 K, without spin–orbit coupling. The plasma frequency is Drude's, unscreened. All electrons are taken to have one mean free path λ, which isn't calculated. Correlations that make electrons heavier are left out.", "These are the figures of the magnetic order that is given, and can change much with that order.", "The remaining notes are on the crystal's structure and ground state.", "r²SCAN puts the magnetic metals Cr, Fe and Co too low in energy beside many of their compounds, so one that has been made can seem unstable, most of all where that element is among its competing phases.", "r²SCAN can give a metal moments that are too large, or that the real one lacks, and can choose the wrong order."], "structure": {"cell": {"a": 2.897, "b": 3.969, "c": 8.017}, "sites": [["Co", "2a", 0, 0, 0], ["Co", "4j", 0.5, 0, 0.2442], ["Ga", "2c", 0.5, 0.5, 0]], "relaxed_in": "r²SCAN", "starting_structure": "a calculated one from the Alexandria database"}, "values": {"plasma_frequency_eV": 6.48, "rms_fermi_velocity_1e5_m_per_s": 5.6, "resistivity_times_mean_free_path_1e-16_ohm_m2": 8.26, "lowest_plasma_frequency_eV": 6.1, "highest_plasma_frequency_eV": 6.69, "resistivity_times_mean_free_path_along_best_axis_1e-16_ohm_m2": 7.21, "resistivity_times_mean_free_path_along_worst_axis_1e-16_ohm_m2": 10.4, "spin_polarisation_of_current_percent": 65}, "ground_state": {"method": "r²SCAN", "program": "dft", "energy_above_hull_meV_per_atom": 9, "magnetic_order": "ferromagnetic"}, "notes_on_the_results": {"notes": ["The plasma frequency is 6.69 eV along b, 6.65 along a and 6.10 along c, with a root mean square of 6.48.", "The resistivity times λ is 7.21 × 10⁻¹⁶ Ω m² along a, 7.78 along b and 10.4 along c, with a harmonic mean of 8.26.", "The mean plasma frequency is 5.89 eV for the majority spin and 2.72 eV for the minority spin, which add in squares. In these sums the two spins have 0.15 and 0.44 states per eV and atom, with root-mean-square velocities of 10.1 and 2.71 × 10⁵ m/s. With one relaxation time, the current's spin polarisation is 65%, in favour of the majority spin.", "The remaining notes are on the crystal's structure and ground state.", "The crystal's relaxation began in space group Imm2 with 4 atoms in the primitive cell, and ended within 0.03 Å of the higher symmetry of space group Immm."]}, "run_times": {"this_property": ["r²SCAN single point with band energies, 6 runs (4 atoms, 5,184 k-points, spin-polarised): from 14 s (bands at 320 k-points) to 33 s (bands at 868 k-points) on 16 vCPUs, summing to 2.5 min.", "BoltzTraP2, band interpolation and Boltzmann transport, 3 runs (4 atoms, 9 bands): from 12 s (249 irreducible k-points) to 34 s (1,737 irreducible k-points) on 4 vCPUs (AMD EPYC), summing to 61 s.", "Together these used 45 vCPU-minutes."]}}